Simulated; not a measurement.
{"formula": "Sr6CdHf(BO3)6", "space_group": "R-3", "property": "infrared spectrum", "method": {"name": "r²SCAN, from the harmonic vibrations at Γ and the Born charges", "program": "dft", "known_error": "In our tests of r²SCAN on 200 measured infrared and Raman lines of 41 crystals, half of the frequencies were within 1.6% and nine in ten within 7%, soft ones worst, but no intensity was compared with a measurement."}, "notes": ["By symmetry, the optical modes are 15Ag + 15Eg, seen in Raman spectra alone; and 16Au + 16Eu, seen in infrared spectra alone.", "Only a few kinds of bond are examined in naming a mode's motion, so it may also stretch others.", "The lines are at their harmonic, transverse frequencies. Stability away from Γ wasn't calculated. Intensities are areas, averaged over directions and for a mole of the formula as it's written. A relative one has the largest as 100, and is null where symmetry forbids the line. Brackets give the direction of the field that is absorbed. Only the main shares of the kinetic energy are given.", "The values leave out spin–orbit coupling.", "The remaining notes are on the crystal's structure and ground state.", "The gap in r²SCAN is typically 20 to 30% too narrow, by our tests."], "caution": "Some of these results are doubtful; see the notes after them.", "values": {"infrared_active_lines": 32, "strongest_line_cm-1": 1162, "its_intensity_km_per_mol": 7448, "total_intensity_km_per_mol": 24911, "highest_polar_longitudinal_frequency_cm-1": 1372, "lines": [{"frequency_cm-1": 81, "symmetry": "Au (∥ c)", "relative_intensity": 0, "raman_active": false, "kinetic_energy": "Sr 76%"}, {"frequency_cm-1": 85, "symmetry": "Eu (⊥ c)", "relative_intensity": 2, "raman_active": false, "kinetic_energy": "Sr 78%"}, {"frequency_cm-1": 91, "symmetry": "Ag", "relative_intensity": null, "raman_active": true, "kinetic_energy": "Sr 93%"}, {"frequency_cm-1": 97, "symmetry": "Eg", "relative_intensity": null, "raman_active": true, "kinetic_energy": "Sr 94%"}, {"frequency_cm-1": 98, "symmetry": "Ag", "relative_intensity": null, "raman_active": true, "kinetic_energy": "Sr 69%, O 30%"}, {"frequency_cm-1": 100, "symmetry": "Eu (⊥ c)", "relative_intensity": 0, "raman_active": false, "kinetic_energy": "Cd 52%, Sr 28%"}, {"frequency_cm-1": 105, "symmetry": "Au (∥ c)", "relative_intensity": 1, "raman_active": false, "kinetic_energy": "Sr 42%, Cd 28%, O 23%"}, {"frequency_cm-1": 126, "symmetry": "Eu (⊥ c)", "relative_intensity": 4, "raman_active": false, "kinetic_energy": "Sr 47%, Hf 26%, O 16%"}, {"frequency_cm-1": 128, "symmetry": "Au (∥ c)", "relative_intensity": 0, "raman_active": false, "kinetic_energy": "Hf 42%, Sr 28%, Cd 16%"}, {"frequency_cm-1": 129, "symmetry": "Eg", "relative_intensity": null, "raman_active": true, "kinetic_energy": "Sr 86%"}, {"frequency_cm-1": 139, "symmetry": "Ag", "relative_intensity": null, "raman_active": true, "kinetic_energy": "O 65%, Sr 27%"}, {"frequency_cm-1": 146, "symmetry": "Au (∥ c)", "relative_intensity": 2, "raman_active": false, "kinetic_energy": "Sr 37%, O 34%, Cd 22%"}, {"frequency_cm-1": 148, "symmetry": "Ag", "relative_intensity": null, "raman_active": true, "kinetic_energy": "Sr 80%, O 17%"}, {"frequency_cm-1": 153, "symmetry": "Eg", "relative_intensity": null, "raman_active": true, "kinetic_energy": "O 47%, Sr 46%"}, {"frequency_cm-1": 158, "symmetry": "Eu (⊥ c)", "relative_intensity": 0, "raman_active": false, "kinetic_energy": "O 42%, Sr 37%"}, {"frequency_cm-1": 173, "symmetry": "Eu (⊥ c)", "relative_intensity": 17, "raman_active": false, "kinetic_energy": "O 68%, Sr 17%"}, {"frequency_cm-1": 175, "symmetry": "Eg", "relative_intensity": null, "raman_active": true, "kinetic_energy": "Sr 47%, O 43%"}, {"frequency_cm-1": 182, "symmetry": "Ag", "relative_intensity": null, "raman_active": true, "kinetic_energy": "O 80%, Sr 15%"}, {"frequency_cm-1": 197, "symmetry": "Au (∥ c)", "relative_intensity": 1, "raman_active": false, "kinetic_energy": "Sr 44%, O 32%, Hf 21%"}, {"frequency_cm-1": 199, "symmetry": "Eg", "relative_intensity": null, "raman_active": true, "kinetic_energy": "O 88%", "motion": "turns BO₃ groups"}, {"frequency_cm-1": 202, "symmetry": "Au (∥ c)", "relative_intensity": 6, "raman_active": false, "kinetic_energy": "O 80%", "motion": "shifts BO₃ groups"}, {"frequency_cm-1": 207, "symmetry": "Eu (⊥ c)", "relative_intensity": 10, "raman_active": false, "kinetic_energy": "O 64%, Sr 23%", "motion": "shifts BO₃ groups"}, {"frequency_cm-1": 230, "symmetry": "Au (∥ c)", "relative_intensity": 5, "raman_active": false, "kinetic_energy": "O 72%"}, {"frequency_cm-1": 233, "symmetry": "Eu (⊥ c)", "relative_intensity": 7, "raman_active": false, "kinetic_energy": "O 69%, Sr 18%", "motion": "turns BO₃ groups"}, {"frequency_cm-1": 235, "symmetry": "Eg", "relative_intensity": null, "raman_active": true, "kinetic_energy": "O 87%", "motion": "turns BO₃ groups"}, {"frequency_cm-1": 237, "symmetry": "Ag", "relative_intensity": null, "raman_active": true, "kinetic_energy": "O 84%"}, {"frequency_cm-1": 251, "symmetry": "Au (∥ c)", "relative_intensity": 2, "raman_active": false, "kinetic_energy": "O 86%", "motion": "turns BO₃ groups"}, {"frequency_cm-1": 255, "symmetry": "Eg", "relative_intensity": null, "raman_active": true, "kinetic_energy": "O 87%", "motion": "turns BO₃ groups"}, {"frequency_cm-1": 257, "symmetry": "Eu (⊥ c)", "relative_intensity": 5, "raman_active": false, "kinetic_energy": "O 80%"}, {"frequency_cm-1": 265, "symmetry": "Ag", "relative_intensity": null, "raman_active": true, "kinetic_energy": "O 79%"}, {"frequency_cm-1": 285, "symmetry": "Eg", "relative_intensity": null, "raman_active": true, "kinetic_energy": "O 86%", "motion": "shifts BO₃ groups"}, {"frequency_cm-1": 299, "symmetry": "Eu (⊥ c)", "relative_intensity": 0, "raman_active": false, "kinetic_energy": "O 86%", "motion": "turns BO₃ groups"}, {"frequency_cm-1": 327, "symmetry": "Au (∥ c)", "relative_intensity": 3, "raman_active": false, "kinetic_energy": "O 84%"}, {"frequency_cm-1": 339, "symmetry": "Eg", "relative_intensity": null, "raman_active": true, "kinetic_energy": "O 90%", "motion": "shifts BO₃ groups"}, {"frequency_cm-1": 344, "symmetry": "Au (∥ c)", "relative_intensity": 12, "raman_active": false, "kinetic_energy": "O 89%", "motion": "turns BO₃ groups"}, {"frequency_cm-1": 344, "symmetry": "Eu (⊥ c)", "relative_intensity": 11, "raman_active": false, "kinetic_energy": "O 83%"}, {"frequency_cm-1": 368, "symmetry": "Ag", "relative_intensity": null, "raman_active": true, "kinetic_energy": "O 92%", "motion": "turns BO₃ groups"}, {"frequency_cm-1": 378, "symmetry": "Ag", "relative_intensity": null, "raman_active": true, "kinetic_energy": "O 88%"}, {"frequency_cm-1": 572, "symmetry": "Au (∥ c)", "relative_intensity": 0, "raman_active": false, "kinetic_energy": "O 91%", "motion": "bends BO₃ groups"}, {"frequency_cm-1": 573, "symmetry": "Eg", "relative_intensity": null, "raman_active": true, "kinetic_energy": "O 91%", "motion": "bends BO₃ groups"}, {"frequency_cm-1": 573, "symmetry": "Eu (⊥ c)", "relative_intensity": 3, "raman_active": false, "kinetic_energy": "O 91%", "motion": "bends BO₃ groups"}, {"frequency_cm-1": 577, "symmetry": "Ag", "relative_intensity": null, "raman_active": true, "kinetic_energy": "O 93%", "motion": "bends BO₃ groups"}, {"frequency_cm-1": 615, "symmetry": "Au (∥ c)", "relative_intensity": 0, "raman_active": false, "kinetic_energy": "O 90%", "motion": "bends BO₃ groups"}, {"frequency_cm-1": 628, "symmetry": "Eg", "relative_intensity": null, "raman_active": true, "kinetic_energy": "O 88%", "motion": "bends BO₃ groups"}, {"frequency_cm-1": 629, "symmetry": "Eu (⊥ c)", "relative_intensity": 2, "raman_active": false, "kinetic_energy": "O 89%", "motion": "bends BO₃ groups"}, {"frequency_cm-1": 640, "symmetry": "Ag", "relative_intensity": null, "raman_active": true, "kinetic_energy": "O 83%, B 17%", "motion": "bends BO₃ groups"}, {"frequency_cm-1": 732, "symmetry": "Eu (⊥ c)", "relative_intensity": 16, "raman_active": false, "kinetic_energy": "B 79%, O 21%", "motion": "bends BO₃ groups"}, {"frequency_cm-1": 739, "symmetry": "Au (∥ c)", "relative_intensity": 0, "raman_active": false, "kinetic_energy": "B 78%, O 22%", "motion": "bends BO₃ groups"}, {"frequency_cm-1": 750, "symmetry": "Eg", "relative_intensity": null, "raman_active": true, "kinetic_energy": "B 77%, O 23%", "motion": "bends BO₃ groups"}, {"frequency_cm-1": 755, "symmetry": "Ag", "relative_intensity": null, "raman_active": true, "kinetic_energy": "B 75%, O 25%", "motion": "bends BO₃ groups"}, {"frequency_cm-1": 927, "symmetry": "Au (∥ c)", "relative_intensity": 7, "raman_active": false, "kinetic_energy": "O 97%", "motion": "stretches B–O symmetrically"}, {"frequency_cm-1": 936, "symmetry": "Eu (⊥ c)", "relative_intensity": 2, "raman_active": false, "kinetic_energy": "O 99%", "motion": "stretches B–O symmetrically"}, {"frequency_cm-1": 942, "symmetry": "Eg", "relative_intensity": null, "raman_active": true, "kinetic_energy": "O 99%", "motion": "stretches B–O symmetrically"}, {"frequency_cm-1": 963, "symmetry": "Ag", "relative_intensity": null, "raman_active": true, "kinetic_energy": "O 99%", "motion": "stretches B–O symmetrically"}, {"frequency_cm-1": 1162, "symmetry": "Au (∥ c)", "relative_intensity": 100, "raman_active": false, "kinetic_energy": "B 76%, O 24%", "motion": "stretches B–O antisymmetrically"}, {"frequency_cm-1": 1168, "symmetry": "Eg", "relative_intensity": null, "raman_active": true, "kinetic_energy": "B 73%, O 27%", "motion": "stretches B–O antisymmetrically"}, {"frequency_cm-1": 1201, "symmetry": "Eu (⊥ c)", "relative_intensity": 18, "raman_active": false, "kinetic_energy": "B 73%, O 27%", "motion": "stretches B–O antisymmetrically"}, {"frequency_cm-1": 1281, "symmetry": "Ag", "relative_intensity": null, "raman_active": true, "kinetic_energy": "B 68%, O 32%", "motion": "stretches B–O antisymmetrically"}, {"frequency_cm-1": 1311, "symmetry": "Eu (⊥ c)", "relative_intensity": 93, "raman_active": false, "kinetic_energy": "B 74%, O 26%", "motion": "stretches B–O antisymmetrically"}, {"frequency_cm-1": 1322, "symmetry": "Eg", "relative_intensity": null, "raman_active": true, "kinetic_energy": "B 73%, O 26%", "motion": "stretches B–O antisymmetrically"}, {"frequency_cm-1": 1327, "symmetry": "Ag", "relative_intensity": null, "raman_active": true, "kinetic_energy": "B 74%, O 26%", "motion": "stretches B–O antisymmetrically"}, {"frequency_cm-1": 1339, "symmetry": "Au (∥ c)", "relative_intensity": 0, "raman_active": false, "kinetic_energy": "B 73%, O 27%", "motion": "stretches B–O antisymmetrically"}]}, "structure": {"cell": {"a": 12.229, "c": 9.318}, "sites": [["Sr", "18f", 0.0343, 0.467, 0.3125], ["Cd", "3a", 0, 0, 0], ["Hf", "3b", 0, 0, 0.5], ["B", "18f", 0.0599, 0.1947, 0.2364], ["O", "18f", 0.0092, 0.265, 0.1883], ["O", "18f", 0.031, 0.8666, 0.1533], ["O", "18f", 0.0443, 0.1591, 0.3817]], "relaxed_in": "r²SCAN", "starting_structure": "a calculated one from the Materials Cloud three-dimensional crystals database, as copied in the data set Massive Atomic Diversity"}, "ground_state": {"method": "r²SCAN", "program": "dft", "energy_above_hull_meV_per_atom": 0, "magnetic_order": "none"}, "notes_on_the_results": {"notes": ["The second strongest line, at 1311 cm⁻¹, is 93% as strong as the strongest, so a small error could make them change places.", "The Born charges, as means over directions and each element's atoms, are 2.50 for Sr, 2.37 for Cd, 4.97 for Hf, 2.12 for B and −1.95 for O. A line's dipole needn't follow from the mean Born charges, since their principal values run from 0.65 to 3.02 for B and from −3.43 to −1.30 for O."]}, "run_times": {"this_property": ["r²SCAN DFPT Γ-point phonons, permittivity and Born charges with their ground state (32 atoms, 3×3×3 k-mesh, further k-points of its own for the field's response): 61 s on 16 vCPUs (AMD EPYC)."]}}